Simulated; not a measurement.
{"material": "amorphous SiO₂/largely crystalline HfO₂ with an oxide layer of 50% C and 50% Sr", "family": "dipole layers between amorphous silica and largely crystalline hafnia", "design": {"dopant": "C", "codopant": "Sr", "share": 50}, "added_cations_1e14_per_cm2": {"C": 3.63, "Sr": 3.63}, "method": "Learned potentials made this structure. NEP89 quenched the two films, and PET-MAD relaxed them, and then, with every mass set to 25 u, melted the middle of the stack at 5000 K, held it at 3200 K for 4.5 ps, cooled it to 1400 K in 9 ps and then to 100 K, and relaxed it. r²SCAN at 500 eV (PAW, Γ point, dipole correction) then relaxed it for up to 12 steps, towards 0.12 eV/Å. Atoms tagged 0 stayed where the potentials put them, and those tagged 2 moved as one body. The undoped stacks' and crystalline oxides' values were calculated beforehand in the DFT code, with the same PAW files. A threshold shift is the vacuum step of a blank, which is the same stack with a layer of HfO₂, less this stack's. In trials with C alone, no chain of bonds joined the silica to the hafnia in 12 of 16 cells. The shift of such a cell is that of two separate faces with the oxide between them, and not of a bonded gate stack. About half of the carbon was free CO₂.", "check_against_measurements": "This method missed its check: for six elements, differences between mean shifts were 0.32 V off, where 0.25 was allowed and predicting no change gives 0.44. That supports a large change's direction, and not its size. The other quantities are unchecked. No measured shift was compared for C. Measured with Sr alone, in other stacks: the most negative of five caps of unknown dose (Kirsch et al., Applied Physics Letters, 2008), whose shifts were 0.25 to 0.6 V in size (Sivasubramani et al., VLSI Symposium 2007).", "limits": "There is no silicon channel, gate metal or fixed charge, and the layer was put at the interface by hand. The potentials have no explicit long-range electrostatics. PET-MAD's energies favour large dipoles more than r²SCAN's do, so it probably exaggerates differences between layers. The slab's free faces can set its gap. The melt's height is fixed by an assumed volume for each oxide, which the added thickness mostly repeats.", "note": "This is one small glass. Its step scatters from glass to glass by 0.6 to 1.2 V, depending on the layer, so only the mean of many is a prediction. A state's shares are as the DFT code divides it among the atoms, and another division would give other shares.", "zero_of_the_shifts": "The blank only adds HfO₂ to HfO₂, which should shift nothing, yet its vacuum step lies 0.26 ± 0.05 V from that of the stack with no layer, for an unknown cause. So the zero of these shifts is unsure by about that much, and those from the blank were mostly more negative than the measured ones.", "threshold_shift_of_all_cells_V": {"mean": -0.908, "standard_error": 0.102, "cells": 125, "mean_from_the_stack_with_no_layer": -0.639}, "r2SCAN": {"vacuum_step_hafnia_less_silica_eV": -1.143, "slab_gap_eV": 3.934, "highest_filled_state_shares": {"Si": 0.04, "O": 0.95, "Hf": 0.0, "C": 0.0, "Sr": 0.01}, "lowest_empty_state_shares": {"Si": 0.0, "O": 0.4, "Hf": 0.6, "C": 0.0, "Sr": 0.0}, "threshold_shift_V": -0.098, "largest_force_left_eV_per_angstrom": 0.085, "dopants": {"C": {"effective_coordination_number": 2.68, "oxygen_bond_angstrom": 1.248, "share_of_its_oxygens_on_Si": 0.18, "share_of_its_oxygens_on_Hf": 0.36}, "Sr": {"effective_coordination_number": 4.87, "oxygen_bond_angstrom": 2.502, "share_of_its_oxygens_on_Si": 0.4, "share_of_its_oxygens_on_Hf": 0.4}}, "Si_O_Si_bridges": 45, "oxygens_on_one_Si": 6, "O_O_bonds": 0}, "structure_from_the_learned_potentials": {"cell_angstrom": [10.5, 10.5, 30.0], "elements": "Si Si O O O O Si Si O Si Si Si O O Si O O O O O Si Si Si O Si Si O O Si Si O Si O O O O O Si Si O O O O O O O O O O O Si O Si O O O Si O O O Si O O O O O O O O Si Si O O O O O Hf Hf Hf O O O Hf O O O O O Hf O Hf O Hf O O O O Hf O O Hf O Hf Hf Hf O O Hf Hf O Hf O O O O O Hf O O O O O Hf Hf Hf O Hf O Hf O O O O O O Hf O O O O O Hf O Hf O C Sr O O Sr O O C O C O O O O O O Sr Sr C", "tags": "11101110100010000010101010011111000100001110011001001010010111100110010111211111121212222121212112221222111211222212111221212112221111222222112111111111111111111111", "positions_angstrom": [[1.597, 1.014, 11.933], [8.144, 1.033, 9.357], [2.033, 5.778, 9.773], [2.651, 1.291, 7.372], [2.653, 1.83, 12.899], [5.916, 8.672, 12.545], [4.524, 7.789, 12.431], [8.625, 1.405, 6.263], [8.3, 9.766, 12.439], [2.862, 2.906, 7.303], [1.826, 6.92, 8.656], [10.411, 3.842, 6.213], [5.102, 6.254, 12.388], [6.499, 3.457, 7.536], [7.624, 4.631, 7.58], [4.256, 3.054, 6.381], [7.015, 5.874, 6.756], [8.949, 10.359, 5.84], [8.166, 7.212, 12.812], [7.37, 8.236, 5.715], [9.373, 0.386, 11.991], [3.783, 0.12, 7.41], [3.102, 4.565, 10.029], [3.461, 9.398, 6.379], [7.443, 8.442, 12.028], [7.291, 8.768, 8.921], [8.755, 1.414, 7.906], [10.179, 6.581, 14.473], [10.104, 3.057, 12.136], [7.914, 3.934, 10.411], [9.034, 1.864, 12.587], [5.371, 4.816, 11.728], [2.096, 7.242, 5.51], [6.136, 8.044, 8.031], [7.091, 1.838, 5.777], [4.75, 3.547, 12.546], [9.135, 4.276, 7.126], [0.604, 6.722, 5.997], [6.324, 7.329, 6.567], [3.176, 3.6, 8.761], [2.757, 4.42, 14.016], [0.712, 2.186, 11.246], [7.53, 2.393, 10.002], [7.843, 4.937, 9.144], [9.776, 2.42, 5.631], [7.478, 8.132, 10.412], [1.69, 8.339, 9.484], [1.421, 3.504, 6.796], [3.222, 7.095, 7.832], [9.406, 4.012, 11.008], [3.409, 7.758, 6.354], [8.639, 8.682, 7.962], [8.648, 6.886, 14.343], [4.869, 7.239, 5.846], [3.82, 8.277, 11.01], [10.0, 7.893, 5.732], [8.78, 8.806, 6.313], [2.399, 0.035, 10.941], [7.026, 10.352, 9.169], [6.924, 4.496, 11.544], [3.144, 3.416, 12.856], [7.926, 8.127, 15.243], [2.508, 4.06, 11.447], [5.224, 0.85, 7.185], [3.758, 9.966, 8.871], [0.184, 3.913, 13.315], [4.647, 4.953, 10.263], [0.204, 5.249, 5.376], [0.657, 6.54, 7.614], [2.927, 9.273, 10.084], [5.748, 2.313, 6.664], [9.276, 0.427, 10.354], [3.272, 0.561, 18.923], [6.077, 2.413, 20.988], [7.836, 2.463, 24.618], [8.822, 9.478, 20.735], [7.329, 6.111, 19.133], [4.914, 4.247, 20.533], [4.73, 7.74, 20.436], [3.684, 5.816, 20.187], [0.732, 0.53, 18.93], [2.586, 5.968, 24.612], [9.941, 7.673, 20.482], [10.277, 2.466, 24.561], [1.2, 4.253, 19.063], [7.838, 5.962, 24.613], [2.579, 9.467, 24.616], [10.231, 7.719, 22.604], [8.982, 7.715, 24.191], [0.813, 7.813, 19.002], [6.395, 9.463, 23.091], [0.897, 2.37, 20.861], [8.983, 0.712, 24.193], [0.842, 5.997, 20.946], [7.508, 4.21, 22.802], [6.059, 7.721, 18.934], [8.872, 5.76, 20.419], [3.729, 0.714, 24.191], [4.981, 0.713, 22.606], [7.51, 0.711, 22.805], [1.985, 2.236, 18.909], [4.982, 7.712, 22.604], [3.729, 7.716, 24.188], [3.732, 4.215, 24.193], [9.932, 0.704, 20.511], [6.098, 9.45, 20.878], [8.562, 7.76, 18.981], [1.146, 5.968, 23.085], [7.406, 9.472, 19.202], [6.134, 6.065, 20.95], [6.396, 5.962, 23.09], [7.509, 7.714, 22.803], [4.981, 4.213, 22.608], [10.233, 0.714, 22.605], [0.837, 9.466, 21.004], [10.278, 5.967, 24.558], [2.071, 6.18, 18.952], [6.092, 0.725, 19.004], [3.353, 7.938, 18.834], [2.259, 7.718, 22.797], [2.261, 0.717, 22.8], [3.582, 9.469, 20.864], [6.395, 2.46, 23.091], [7.358, 2.366, 19.316], [1.143, 9.468, 23.086], [8.611, 0.711, 18.884], [4.694, 0.739, 20.427], [10.273, 9.468, 24.56], [1.146, 2.466, 23.088], [2.584, 2.467, 24.617], [7.587, 2.669, 17.208], [7.74, 5.848, 17.094], [8.854, 2.52, 20.703], [9.434, 3.512, 16.338], [5.02, 9.463, 24.558], [8.983, 4.212, 24.188], [5.026, 2.463, 24.565], [5.028, 5.967, 24.564], [7.831, 9.463, 24.624], [2.26, 4.216, 22.802], [3.708, 2.73, 20.043], [10.212, 4.184, 20.46], [10.232, 4.212, 22.603], [2.131, 9.456, 19.447], [1.557, 2.333, 17.053], [6.994, 5.765, 16.052], [10.029, 1.007, 16.682], [2.384, 5.939, 17.083], [5.09, 0.064, 15.111], [1.281, 6.071, 12.74], [9.531, 9.198, 16.361], [8.925, 3.812, 18.523], [6.183, 0.437, 15.004], [6.318, 4.228, 19.105], [8.654, 3.382, 17.289], [7.278, 0.801, 14.897], [7.398, 9.298, 17.033], [0.396, 0.04, 12.552], [5.758, 5.772, 16.105], [7.613, 5.671, 14.877], [3.465, 7.814, 13.619], [3.956, 7.28, 15.931], [1.088, 4.369, 15.722], [8.332, 8.889, 16.26]]}, "structure_after_r2SCAN": {"cell_angstrom": [10.5, 10.5, 30.0], "elements": "Si Si O O O O Si Si O Si Si Si O O Si O O O O O Si Si Si O Si Si O O Si Si O Si O O O O O Si Si O O O O O O O O O O O Si O Si O O O Si O O O Si O O O O O O O O Si Si O O O O O Hf Hf Hf O O O Hf O O O O O Hf O Hf O Hf O O O O Hf O O Hf O Hf Hf Hf O O Hf Hf O Hf O O O O O Hf O O O O O Hf Hf Hf O Hf O Hf O O O O O O Hf O O O O O Hf O Hf O C Sr O O Sr O O C O C O O O O O O Sr Sr C", "tags": "11101110100010000010101010011111000100001110011001001010010111100110010111211111121212222121212112221222111211222212111221212112221111222222112111111111111111111111", "positions_angstrom": [[1.629, 0.974, 11.93], [8.14, 1.024, 9.348], [2.057, 5.775, 9.77], [2.651, 1.291, 7.372], [2.639, 1.82, 12.914], [5.944, 8.635, 12.544], [4.551, 7.746, 12.399], [8.625, 1.405, 6.263], [8.341, 9.708, 12.418], [2.862, 2.906, 7.303], [1.826, 6.92, 8.656], [10.411, 3.842, 6.213], [5.157, 6.229, 12.366], [6.499, 3.457, 7.536], [7.624, 4.631, 7.58], [4.256, 3.054, 6.381], [7.015, 5.874, 6.756], [8.949, 10.359, 5.84], [8.212, 7.122, 12.659], [7.37, 8.236, 5.715], [9.393, 0.338, 11.953], [3.783, 0.12, 7.41], [3.121, 4.556, 10.03], [3.461, 9.398, 6.379], [7.46, 8.398, 11.996], [7.291, 8.768, 8.921], [8.755, 1.414, 7.906], [10.117, 6.443, 14.414], [10.13, 3.001, 12.025], [7.905, 3.898, 10.38], [9.071, 1.821, 12.548], [5.398, 4.775, 11.739], [2.096, 7.242, 5.51], [6.136, 8.044, 8.031], [7.091, 1.838, 5.777], [4.748, 3.525, 12.558], [9.135, 4.276, 7.126], [0.604, 6.722, 5.997], [6.324, 7.329, 6.567], [3.176, 3.6, 8.761], [2.717, 4.421, 13.994], [0.755, 2.117, 11.181], [7.491, 2.366, 9.981], [7.843, 4.937, 9.144], [9.776, 2.42, 5.631], [7.475, 8.115, 10.386], [1.701, 8.333, 9.493], [1.421, 3.504, 6.796], [3.222, 7.095, 7.832], [9.43, 3.914, 10.88], [3.409, 7.758, 6.354], [8.639, 8.682, 7.962], [8.587, 6.7, 14.19], [4.869, 7.239, 5.846], [3.892, 8.226, 10.952], [10.0, 7.893, 5.732], [8.78, 8.806, 6.313], [2.464, -0.029, 10.997], [7.026, 10.352, 9.169], [6.95, 4.436, 11.549], [3.139, 3.408, 12.857], [7.775, 7.896, 15.062], [2.518, 4.032, 11.431], [5.224, 0.85, 7.185], [3.758, 9.966, 8.871], [0.185, 3.9, 13.173], [4.67, 4.916, 10.273], [0.204, 5.249, 5.376], [0.657, 6.54, 7.614], [2.967, 9.239, 10.084], [5.748, 2.313, 6.664], [9.286, 0.406, 10.323], [2.804, 0.366, 18.603], [5.59, 2.227, 20.657], [7.327, 2.273, 24.292], [8.338, 9.3, 20.411], [6.87, 5.898, 18.824], [4.43, 4.055, 20.21], [4.262, 7.558, 20.1], [3.207, 5.634, 19.897], [0.256, 0.356, 18.612], [2.077, 5.777, 24.286], [9.467, 7.482, 20.162], [9.769, 2.276, 24.235], [0.72, 4.066, 18.726], [7.329, 5.771, 24.287], [2.07, 9.276, 24.289], [9.722, 7.528, 22.278], [8.474, 7.525, 23.865], [0.346, 7.61, 18.691], [5.887, 9.272, 22.764], [0.404, 2.192, 20.538], [8.474, 0.522, 23.867], [0.362, 5.803, 20.628], [7.0, 4.019, 22.475], [5.57, 7.495, 18.559], [8.393, 5.586, 20.146], [3.221, 0.524, 23.865], [4.473, 0.523, 22.28], [7.002, 0.52, 22.479], [1.517, 2.038, 18.594], [4.473, 7.522, 22.278], [3.221, 7.526, 23.862], [3.223, 4.025, 23.866], [9.45, 0.527, 20.185], [5.609, 9.248, 20.534], [8.079, 7.562, 18.689], [0.637, 5.778, 22.759], [6.954, 9.292, 18.886], [5.657, 5.875, 20.616], [5.887, 5.772, 22.764], [7.001, 7.524, 22.477], [4.473, 4.023, 22.282], [9.724, 0.524, 22.279], [0.347, 9.28, 20.677], [9.77, 5.777, 24.232], [1.614, 5.986, 18.661], [5.621, 0.54, 18.675], [2.894, 7.767, 18.52], [1.751, 7.528, 22.47], [1.752, 0.527, 22.473], [3.092, 9.281, 20.547], [5.886, 2.27, 22.765], [6.88, 2.188, 18.989], [0.634, 9.277, 22.76], [8.132, 0.542, 18.568], [4.217, 0.546, 20.091], [9.765, 9.277, 24.234], [0.638, 2.276, 22.762], [2.076, 2.276, 24.29], [7.243, 2.514, 16.885], [7.287, 5.669, 16.793], [8.358, 2.34, 20.38], [9.103, 3.45, 16.134], [4.512, 9.272, 24.232], [8.474, 4.021, 23.862], [4.518, 2.272, 24.238], [4.52, 5.776, 24.238], [7.322, 9.273, 24.297], [1.752, 4.026, 22.475], [3.23, 2.544, 19.715], [9.729, 4.008, 20.134], [9.724, 4.022, 22.276], [1.649, 9.27, 19.127], [1.136, 2.105, 16.735], [6.72, 5.55, 15.644], [9.564, 0.887, 16.325], [2.107, 5.737, 16.849], [4.828, -0.22, 15.141], [1.331, 6.078, 12.718], [9.272, 9.025, 16.266], [8.429, 3.734, 18.273], [5.895, 0.168, 14.904], [5.811, 4.035, 18.763], [8.268, 3.282, 17.025], [6.957, 0.569, 14.66], [7.083, 9.111, 16.742], [0.412, 0.006, 12.533], [5.498, 5.518, 15.486], [7.542, 5.457, 14.594], [3.437, 7.763, 13.536], [3.783, 7.127, 15.899], [0.836, 4.198, 15.517], [8.092, 8.687, 16.071]]}, "run_times": ["melt and quench of 2 cells with the learned potential PET-MAD, 64 runs (164 atoms): 3,120 to 6,365 s each on 4 vCPUs (AMD EPYC, Intel Xeon).", "r²SCAN relaxation, 126 runs (164 atoms): 110 to 1,113 s each on 16 vCPUs (AMD EPYC, Intel Xeon).", "HSE06 single point, 4 runs (164 atoms): 417 to 576 s each on 16 vCPUs (AMD EPYC)."]}